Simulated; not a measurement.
{"formula": "IrSF", "space_group": "R3m", "property": "band gap", "method": {"name": "HSE06, without phonons or spin–orbit coupling, but for the values that name the coupling", "program": "dft", "known_error": "We have no test on such crystals, and in our tests on nine compounds of Pd, Pt or Ir without moments, none an oxide, fluoride or chloride, HSE06 missed the measured gap by 0.3 eV on average, either way."}, "notes": ["In our tests on eight semiconductors of Ru or Ir, HSE06's gaps were 0.3 eV wider than measured on average, and r²SCAN's were the nearer in six.", "HSE06's band edges were sought on its k-mesh, at points where the ground state's bands lie at or near their edges, and where its own levels pointed to a narrower gap. So a place that symmetry doesn't fix is usually taken from those bands, and is only rough.", "The change that spin–orbit coupling makes to the gap is from HSE06 made self-consistent with it.", "Coordinates of k are in the reciprocal axes of the conventional cell."], "structure": {"cell": {"a": 3.341, "c": 14.657}, "sites": [["Ir", "3a", 0, 0, 0], ["S", "3a", 0, 0, 0.2557], ["F", "3a", 0, 0, 0.7481]], "relaxed_in": "r²SCAN+rVV10", "starting_structure": "a calculated one from the Alexandria database"}, "values": {"band_gap_eV": 2.34, "gap_type": "indirect", "valence_top_at": "Γ", "conduction_bottom_at": "near k = (0.4, 0.02, 1)", "least_direct_gap_eV": 3.3, "least_direct_gap_at": "near k = (0.28, 0, 0.8)", "band_gap_with_spin_orbit_eV": 2.0, "least_direct_gap_with_spin_orbit_eV": 2.67}, "ground_state": {"method": "r²SCAN+rVV10", "program": "dft", "energy_above_hull_meV_per_atom": 31, "band_gap_eV": 1.47, "band_gap_with_spin_orbit_eV": 1.16, "magnetic_order": "none"}, "run_times": {"this_property": ["HSE06 single point with band energies, 2 runs (3 atoms): 6 s (108 k-points, bands at 4 k-points) and 13 s (320 k-points, bands at 5 k-points) on 16 vCPUs (AMD EPYC).", "HSE06+SOC single point with band energies (3 atoms, 108 k-points, bands at 4 k-points): 22 s on 16 vCPUs (AMD EPYC).", "Together these used 11 vCPU-minutes."]}}